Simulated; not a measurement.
{"material": "amorphous SiO₂/largely crystalline HfO₂ with an oxide layer of 75% B and 25% Sn", "family": "dipole layers between amorphous silica and largely crystalline hafnia", "design": {"dopant": "Sn", "codopant": "B", "share": 75}, "added_cations_1e14_per_cm2": {"B": 5.44, "Sn": 1.81}, "method": "Learned potentials made this structure. NEP89 quenched the two films, and PET-MAD relaxed them, and then, with every mass set to 25 u, melted the middle of the stack at 5000 K, held it at 3200 K for 4.5 ps, cooled it to 1400 K in 9 ps and then to 100 K, and relaxed it. r²SCAN at 500 eV (PAW, Γ point, dipole correction) then relaxed it for up to 12 steps, towards 0.12 eV/Å. Atoms tagged 0 stayed where the potentials put them, and those tagged 2 moved as one body. The undoped stacks' and crystalline oxides' values were calculated beforehand in the DFT code, with the same PAW files. A threshold shift is the vacuum step of a blank, which is the same stack with a layer of HfO₂, less this stack's.", "check_against_measurements": "This method missed its check: for six elements, differences between mean shifts were 0.32 V off, where 0.25 was allowed and predicting no change gives 0.44. That supports a large change's direction, and not its size. The other quantities are unchecked. No measured shift was compared for B. No measured shift was compared for Sn.", "limits": "There is no silicon channel, gate metal or fixed charge, and the layer was put at the interface by hand. The potentials have no explicit long-range electrostatics. PET-MAD's energies favour large dipoles more than r²SCAN's do, so it probably exaggerates differences between layers. The slab's free faces can set its gap. The melt's height is fixed by an assumed volume for each oxide, which the added thickness mostly repeats.", "note": "This is one small glass. Its step scatters from glass to glass by 0.6 to 1.2 V, depending on the layer, so only the mean of many is a prediction. A state's shares are as the DFT code divides it among the atoms, and another division would give other shares.", "zero_of_the_shifts": "The blank only adds HfO₂ to HfO₂, which should shift nothing, yet its vacuum step lies 0.26 ± 0.05 V from that of the stack with no layer, for an unknown cause. So the zero of these shifts is unsure by about that much, and those from the blank were mostly more negative than the measured ones. This layer's mean shift is negative from the blank and positive from the stack with no layer, so the calculation doesn't show which way it moves a threshold.", "threshold_shift_of_all_cells_V": {"mean": -0.013, "standard_error": 0.08, "cells": 111, "mean_from_the_stack_with_no_layer": 0.24}, "r2SCAN": {"vacuum_step_hafnia_less_silica_eV": -0.908, "slab_gap_eV": 3.474, "highest_filled_state_shares": {"Si": 0.0, "O": 0.95, "Hf": 0.05, "B": 0.0, "Sn": 0.0}, "lowest_empty_state_shares": {"Si": 0.03, "O": 0.58, "Hf": 0.04, "B": 0.02, "Sn": 0.32}, "threshold_shift_V": -0.697, "largest_force_left_eV_per_angstrom": 1.167, "dopants": {"B": {"effective_coordination_number": 2.98, "oxygen_bond_angstrom": 1.368, "share_of_its_oxygens_on_Si": 0.35, "share_of_its_oxygens_on_Hf": 0.47}, "Sn": {"effective_coordination_number": 4.08, "oxygen_bond_angstrom": 1.96, "share_of_its_oxygens_on_Si": 0.38, "share_of_its_oxygens_on_Hf": 0.25}}, "Si_O_Si_bridges": 42, "oxygens_on_one_Si": 12, "O_O_bonds": 0}, "structure_from_the_learned_potentials": {"cell_angstrom": [10.5, 10.5, 29.0], "elements": "Si Si O O Si O O Si O Si Si Si O O O O Si Si O O O O Si O O O O O Si O Si O O O O O Si O Si O Si O O O O O O O O O Si O Si Si Si Si O Si O O O O O Si Si O O O O O O Si O Hf O Hf O O O O O O O O O Hf O Hf Hf O O O O O O Hf Hf O Hf Hf O O O O O O Hf Hf O Hf Hf Hf O O Hf O Hf O O Hf O Hf O O Hf Hf O Hf O O O O O O Hf O O O O Hf O Hf O O O O O B O B O O O B B O O Sn O O O O B Sn B", "tags": "011000010001101000101101010110100101011010111000000101110001111011010101222121111121211212211212111121122221112122212222222212112221112211221111111111111111111111111", "positions_angstrom": [[4.136, 7.156, 6.39], [7.233, 9.77, 12.205], [7.431, 2.023, 10.621], [8.192, 3.64, 8.708], [0.783, 10.255, 6.042], [3.46, 0.611, 9.074], [5.888, 6.121, 8.608], [2.864, 6.393, 10.734], [10.328, 5.417, 7.987], [1.398, 2.364, 6.535], [1.23, 7.497, 5.961], [5.771, 8.348, 14.293], [8.407, 9.158, 11.254], [1.045, 3.868, 6.111], [2.442, 2.777, 9.933], [9.166, 0.664, 8.907], [3.33, 0.616, 7.466], [4.938, 7.411, 9.005], [4.274, 9.824, 17.621], [4.761, 0.127, 6.927], [5.999, 2.379, 12.924], [6.437, 8.511, 12.847], [5.347, 4.935, 7.586], [2.748, 2.928, 13.288], [4.253, 4.158, 8.495], [5.065, 6.84, 14.491], [7.31, 9.97, 7.143], [1.542, 6.432, 9.778], [9.184, 7.735, 11.244], [4.71, 5.647, 6.271], [8.444, 3.199, 10.235], [0.608, 2.029, 7.916], [0.932, 1.259, 5.406], [1.022, 0.552, 10.031], [3.703, 7.352, 7.948], [3.538, 4.916, 10.864], [5.804, 9.42, 7.211], [4.918, 2.594, 10.565], [7.845, 5.299, 12.59], [8.168, 1.87, 6.761], [10.462, 1.509, 9.299], [9.794, 10.191, 6.638], [7.995, 0.155, 13.329], [6.064, 0.164, 11.487], [2.424, 6.82, 12.221], [0.265, 6.257, 5.517], [1.03, 7.616, 7.59], [5.348, 8.243, 6.143], [2.071, 10.156, 7.06], [5.714, 8.797, 8.715], [7.937, 3.423, 7.134], [9.982, 2.698, 10.29], [8.584, 0.428, 7.385], [2.495, 1.171, 10.247], [3.819, 3.629, 9.952], [0.974, 6.474, 12.859], [6.418, 3.913, 6.958], [10.377, 4.962, 6.424], [2.784, 7.264, 5.533], [4.157, 7.349, 10.408], [10.462, 7.606, 12.239], [8.21, 4.246, 11.428], [7.372, 0.705, 15.901], [0.256, 6.779, 8.755], [6.053, 1.792, 11.407], [8.121, 6.683, 11.846], [2.973, 2.084, 6.837], [9.608, 7.43, 9.683], [0.846, 8.879, 5.191], [8.73, 4.909, 13.905], [8.918, 4.305, 6.18], [8.425, 0.885, 14.707], [3.573, 0.381, 23.745], [10.193, 7.379, 22.282], [6.059, 2.129, 21.982], [3.73, 6.146, 16.382], [6.057, 5.628, 21.989], [5.429, 2.46, 17.731], [4.074, 1.545, 15.524], [9.639, 2.556, 17.593], [0.733, 1.871, 12.78], [6.821, 3.59, 16.179], [0.808, 9.127, 21.99], [0.141, 3.996, 15.534], [0.806, 5.63, 21.995], [8.556, 4.49, 16.004], [4.624, 9.411, 14.51], [2.28, 2.13, 23.374], [9.122, 2.179, 19.444], [8.822, 3.878, 23.75], [8.782, 2.134, 21.786], [4.883, 0.463, 20.161], [7.731, 6.265, 16.117], [3.535, 2.136, 21.79], [2.321, 10.354, 19.639], [10.193, 3.879, 22.279], [0.754, 3.907, 17.468], [10.173, 3.91, 20.106], [5.966, 2.07, 19.54], [2.047, 1.648, 20.189], [6.058, 9.128, 21.986], [7.204, 6.016, 19.189], [4.964, 3.842, 20.13], [3.534, 9.127, 21.793], [3.571, 3.878, 23.748], [8.78, 5.628, 21.793], [2.279, 5.628, 23.378], [0.592, 9.079, 19.52], [4.422, 7.075, 17.911], [3.851, 8.924, 19.318], [2.279, 9.127, 23.377], [8.322, 10.168, 17.364], [8.822, 0.381, 23.74], [8.82, 7.379, 23.752], [7.528, 9.127, 23.374], [7.852, 8.251, 17.498], [10.196, 0.379, 22.273], [6.38, 3.878, 23.8], [3.53, 5.628, 21.792], [7.53, 2.13, 23.37], [3.57, 7.378, 23.747], [4.946, 0.379, 22.276], [6.383, 0.381, 23.8], [1.13, 3.877, 23.806], [9.042, 5.645, 19.628], [7.528, 5.627, 23.377], [2.254, 5.136, 17.039], [3.507, 10.206, 15.918], [1.133, 0.38, 23.8], [1.13, 7.381, 23.81], [6.38, 7.379, 23.802], [1.883, 2.705, 18.636], [9.672, 5.195, 17.719], [5.128, 4.783, 17.346], [4.942, 3.878, 22.274], [8.782, 9.125, 21.792], [2.118, 8.009, 19.012], [10.049, 7.343, 20.091], [0.808, 2.131, 21.986], [4.943, 7.377, 22.276], [1.55, 0.122, 15.692], [5.323, 5.718, 19.274], [4.937, 7.448, 20.238], [0.051, 0.706, 20.192], [9.648, 0.032, 15.477], [7.677, 0.75, 18.94], [4.546, 4.668, 14.635], [1.446, 7.725, 15.207], [2.648, 7.913, 15.826], [7.513, 7.576, 16.373], [0.394, 8.594, 15.241], [6.929, 8.376, 15.399], [2.806, 1.022, 11.84], [5.364, 5.579, 14.006], [5.792, 3.587, 17.082], [6.284, 5.282, 13.072], [8.859, 2.418, 14.43], [10.406, 3.472, 13.631], [0.544, 4.959, 12.493], [10.152, 9.71, 17.96], [1.225, 6.586, 14.461], [7.566, 3.336, 19.603], [0.42, 9.941, 15.504], [4.514, 2.729, 14.119], [2.088, 1.927, 12.649]]}, "structure_after_r2SCAN": {"cell_angstrom": [10.5, 10.5, 29.0], "elements": "Si Si O O Si O O Si O Si Si Si O O O O Si Si O O O O Si O O O O O Si O Si O O O O O Si O Si O Si O O O O O O O O O Si O Si Si Si Si O Si O O O O O Si Si O O O O O O Si O Hf O Hf O O O O O O O O O Hf O Hf Hf O O O O O O Hf Hf O Hf Hf O O O O O O Hf Hf O Hf Hf Hf O O Hf O Hf O O Hf O Hf O O Hf Hf O Hf O O O O O O Hf O O O O Hf O Hf O O O O O B O B O O O B B O O Sn O O O O B Sn B", "tags": "011000010001101000101101010110100101011010111000000101110001111011010101222121111121211212211212111121122221112122212222222212112221112211221111111111111111111111111", "positions_angstrom": [[4.136, 7.156, 6.39], [7.123, 9.782, 12.109], [7.441, 2.022, 10.605], [8.192, 3.64, 8.708], [0.783, 10.255, 6.042], [3.46, 0.611, 9.074], [5.888, 6.121, 8.608], [2.829, 6.459, 10.755], [10.328, 5.417, 7.987], [1.398, 2.364, 6.535], [1.23, 7.497, 5.961], [5.426, 8.518, 14.07], [8.282, 9.235, 11.108], [1.045, 3.868, 6.111], [2.453, 2.799, 9.925], [9.166, 0.664, 8.907], [3.33, 0.616, 7.466], [4.938, 7.411, 9.005], [4.139, 9.942, 17.466], [4.761, 0.127, 6.927], [6.096, 2.406, 12.909], [6.316, 8.516, 12.739], [5.347, 4.935, 7.586], [3.0, 3.051, 13.186], [4.253, 4.158, 8.495], [4.931, 6.933, 14.366], [7.31, 9.97, 7.143], [1.502, 6.474, 9.807], [9.07, 7.823, 11.073], [4.71, 5.647, 6.271], [8.44, 3.211, 10.235], [0.608, 2.029, 7.916], [0.932, 1.259, 5.406], [1.027, 0.584, 10.054], [3.703, 7.352, 7.948], [3.478, 4.976, 10.862], [5.804, 9.42, 7.211], [4.941, 2.711, 10.592], [7.756, 5.447, 12.425], [8.168, 1.87, 6.761], [10.458, 1.519, 9.305], [9.794, 10.191, 6.638], [7.886, 0.037, 13.312], [5.973, 0.222, 11.437], [2.353, 6.953, 12.219], [0.265, 6.257, 5.517], [1.03, 7.616, 7.59], [5.348, 8.243, 6.143], [2.071, 10.156, 7.06], [5.714, 8.797, 8.715], [7.937, 3.423, 7.134], [9.98, 2.714, 10.297], [8.584, 0.428, 7.385], [2.509, 1.196, 10.25], [3.804, 3.685, 9.966], [0.86, 6.634, 12.78], [6.418, 3.913, 6.958], [10.377, 4.962, 6.424], [2.784, 7.264, 5.533], [4.14, 7.381, 10.404], [10.325, 7.69, 12.092], [8.166, 4.317, 11.36], [7.493, 1.348, 15.64], [0.256, 6.779, 8.755], [6.055, 1.847, 11.387], [7.962, 6.77, 11.558], [2.973, 2.084, 6.837], [9.568, 7.514, 9.548], [0.846, 8.879, 5.191], [8.688, 5.297, 13.743], [8.918, 4.305, 6.18], [8.429, 1.148, 14.36], [3.601, 0.899, 23.657], [10.221, 7.896, 22.193], [6.087, 2.647, 21.893], [3.654, 6.377, 16.326], [6.085, 6.146, 21.9], [5.692, 3.062, 17.497], [4.21, 1.594, 15.511], [9.806, 2.581, 17.686], [0.923, 2.06, 12.851], [7.224, 4.374, 16.232], [0.836, 9.645, 21.901], [-0.077, 4.179, 15.475], [0.834, 6.147, 21.906], [8.706, 5.523, 15.807], [4.163, 9.476, 14.029], [2.308, 2.647, 23.285], [9.11, 2.686, 19.556], [8.85, 4.395, 23.662], [8.81, 2.652, 21.698], [4.727, 1.185, 20.032], [7.909, 7.274, 15.883], [3.563, 2.654, 21.701], [2.26, 10.738, 19.419], [10.221, 4.396, 22.19], [0.672, 4.134, 17.416], [10.205, 4.406, 20.011], [5.969, 2.64, 19.381], [2.2, 2.017, 20.091], [6.086, 9.646, 21.898], [7.228, 6.622, 18.97], [4.982, 4.368, 20.018], [3.562, 9.644, 21.704], [3.599, 4.396, 23.66], [8.808, 6.146, 21.705], [2.307, 6.145, 23.29], [0.473, 9.564, 19.404], [4.061, 7.297, 17.968], [3.668, 9.203, 19.202], [2.307, 9.645, 23.288], [8.514, 11.101, 17.225], [8.85, 0.899, 23.652], [8.848, 7.896, 23.663], [7.556, 9.645, 23.286], [7.719, 9.306, 17.15], [10.224, 0.897, 22.185], [6.408, 4.395, 23.711], [3.558, 6.146, 21.703], [7.558, 2.647, 23.282], [3.598, 7.896, 23.658], [4.974, 0.897, 22.187], [6.411, 0.898, 23.711], [1.158, 4.395, 23.717], [8.992, 6.11, 19.554], [7.556, 6.145, 23.288], [2.235, 5.197, 16.733], [3.46, 10.298, 15.721], [1.161, 0.897, 23.711], [1.158, 7.898, 23.721], [6.408, 7.897, 23.714], [1.949, 3.15, 18.63], [9.741, 5.6, 17.623], [5.317, 5.364, 17.217], [4.97, 4.396, 22.186], [8.81, 9.642, 21.703], [1.94, 8.329, 19.077], [9.946, 7.824, 20.004], [0.836, 2.648, 21.898], [4.971, 7.894, 22.187], [1.581, 0.422, 15.585], [5.345, 6.232, 19.203], [4.998, 7.967, 20.141], [0.066, 1.164, 20.134], [9.731, 0.53, 15.213], [7.644, 1.368, 18.928], [4.678, 4.723, 14.664], [1.297, 7.994, 15.068], [2.5, 8.084, 15.705], [7.315, 8.482, 16.175], [0.341, 8.967, 15.024], [6.247, 8.901, 15.392], [2.874, 1.081, 11.828], [5.325, 5.675, 13.918], [6.081, 4.239, 16.969], [6.198, 5.417, 12.927], [8.792, 2.483, 13.544], [10.431, 3.624, 13.559], [0.54, 5.089, 12.426], [10.186, 10.16, 17.778], [0.938, 6.825, 14.398], [7.606, 3.966, 19.552], [0.426, 10.309, 15.31], [4.67, 2.795, 14.144], [2.254, 2.057, 12.635]]}, "run_times": ["melt and quench of 2 cells with the learned potential PET-MAD, 64 runs (165 atoms): 3,891 to 7,274 s each on 4 vCPUs (AMD EPYC).", "r²SCAN relaxation, 127 runs (165 atoms): 132 to 909 s each on 16 vCPUs (AMD EPYC, Intel Xeon).", "HSE06 single point, 4 runs (165 atoms): 714 to 772 s each on 16 vCPUs (Intel Xeon)."]}